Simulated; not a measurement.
{"formula": "MnCo", "space_group": "Pm-3m", "property": "optical response and colour of a metal", "method": {"name": "r²SCAN", "program": "dft", "known_error": "In our tests on 21 metals, its reflectance near 633 nm missed the measured one by 4 percentage points in the median, but by 19 to 28 in copper, TiN and AuAl₂, and in an earlier test by 38 in VN."}, "notes": ["The spectrum is that of independent particles, without local fields or spin–orbit coupling. The free electrons' damping isn't calculated, but taken as 0.1 eV. The transitions between bands are smeared by 0.1 eV, and their lifetimes, which would smooth peaks and dips, are left out.", "A reflectance is a flat surface's at normal incidence, and the colour is that of its mirror reflection in daylight. They and ε are means over polarisations. The film is free-standing and has that mean ε, and the sunlight is AM1.5G. The sphere is far smaller than the wavelength, and a value for a range is a mean over photon energy. The dip is the lowest clear local minimum from 390 to 750 nm, and its place is only rough.", "These are the figures of the magnetic order that is given, and can change much with that order. The plasma energy and colour can be far off if the moments are false.", "The lowest plasmon is taken as the first energy at which ε₁ rises through zero with an ε₂ under 2, or under 5 if that zero is sharp. The strongest peak of energy loss can lie far higher.", "The remaining notes are on the crystal's structure and ground state.", "r²SCAN puts the magnetic metals Cr, Fe and Co too low in energy beside many of their compounds, so one that has been made can seem unstable, most of all where that element is among its competing phases.", "r²SCAN can give a metal moments that are too large, or that the real one lacks, and can choose the wrong order.", "r²SCAN's large moments on Mn made several metals' volumes over 5% too large in our tests."], "caution": "The crystal's structure or ground state is in some doubt; see the notes after the results.", "values": {"unscreened_plasma_energy_of_free_electrons_eV": 5.61, "lowest_plasmon_eV": 7.89, "interband_onset_eV": null, "reflectance_percent": {"450 nm": 55, "550 nm": 47, "633 nm": 42, "650 nm": 42}, "permittivity_at_633_nm": {"ε1": 9.2, "ε2": 14}, "dip_in_reflectance": {"wavelength_nm": 700, "reflectance_percent": 41}, "interband_ε2": {"0.5 eV": 32, "0.75 eV": 31, "1 eV": 21, "1.25 eV": 15, "1.5 eV": 12, "2 eV": 14, "3 eV": 27, "5 eV": 5.8}, "colour_CIELAB": {"L*": 74, "a*": -1, "b*": -8, "C*": 8}, "sunlight_absorbed_by_an_opaque_piece_percent": 43, "daylight_through_a_10_nm_film_percent": 24, "absorption_of_a_small_sphere_in_water_um2_per_um3": {"400 to 700 nm": 8.9, "700 to 1350 nm": 8.0}, "mean_interband_ε2_from_800_to_2500_nm": 21}, "structure": {"cell": {"a": 2.841}, "sites": [["Mn", "1a", 0, 0, 0], ["Co", "1b", 0.5, 0.5, 0.5]], "relaxed_in": "r²SCAN", "starting_structure": "a calculated one from the Alexandria database"}, "ground_state": {"method": "r²SCAN", "program": "dft", "energy_above_hull_meV_per_atom": 71, "magnetic_order": "ferromagnetic"}, "notes_on_the_results": {"notes": ["The mean ε₁ first rises through zero at 1.54 eV, but with an ε₂ of 13 that is too damped to count as a plasmon. The lowest zero that is sharp, or has little loss, is the plasmon at 7.89 eV.", "Up to 8 eV, the mean ε₂ of the transitions between bands has a local peak of 28 at 3.1 eV. It is already over 1 at 0.3 eV, the lowest energy that is looked at, so no onset is given. A clear window, in which it stays under 1 just above the plasmon, is looked for only where the plasmon lies under 5 eV.", "Between 0.5 and 5 eV, a small sphere of it in water absorbs with its most prominent peak at 1.52 eV, where its cross-section for each volume is 12 μm² per μm³ and ε is −0.65 + 13i. By 5 eV that cross-section has risen further, to 70. The sphere's plasmon needs ε₁ near −3.5 and a small ε₂.", "The remaining notes are on the crystal's structure and ground state.", "The crystal's relaxation moved far from the starting structure.", "The crystal's relaxation began in space group P4/mmm with 2 atoms in the primitive cell, and ended within 0.03 Å of the higher symmetry of space group Pm-3m."]}, "run_times": {"this_property": ["r²SCAN single point with independent-particle optics (2 atoms, 9,248 k-points, 4,624-point k-mesh for the optics, 38 bands, k·p interpolation between the k-points, spin-polarised): 91 s on 4 vCPUs (Intel Xeon)."]}}